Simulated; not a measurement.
{"material": "amorphous Ti₀.₆Al₀.₄O₁.₈ on GaN", "family": "amorphous insulators on GaN and silicon carbide", "design": {"channel": "GaN", "host": "Ti", "guest": "Al", "share": 0.4, "nitrogen": 0}, "what": "one cell of amorphous Ti₀.₆Al₀.₄O₁.₈", "formula": "Al16Ti24O72", "method": "Quenched from the melt with the learned potential PET-MAD, which also gave the vibrations, and relaxed with its cell in r²SCAN (our DFT code). The gap with vibrations is from one snapshot, so its difference from the gap at rest is noisy. A gap is at Γ. It passes over one filled level for every 20 anions, and up to as many empty ones that are spread over fewer than ten atoms. The optical permittivity is from r²SCAN in VASP.", "check_against_measurements": {"summary": "Barriers for holes were compared with 18 photoemission values from three groups, mostly of simple oxides on GaN. A change of insulator within one group's values was 0.63 eV off, against 1.03 eV for predicting no change, but among the metal oxides alone it was hardly better than predicting no change. Barriers for electrons failed the same check (1.6 eV off, no better than no change), and oxynitrides, the interface's own dipole and the other properties are unchecked.", "properties": {"barrier for holes": {"bar": "missed, with an error in a change of 0.63 eV, where 0.5 was allowed and predicting no change gives 1.03", "least_change_taken_as_resolved": "0.65 eV"}}, "failed": {"barrier for electrons": "an error in a change of 1.63 eV, against a bar of 0.50 and 1.60 for predicting no change"}}, "known_limit": "Against 12 measured cases on GaN and SiC, ten of this method's conduction edges were within about 0.8 eV, as often high as low. MgO's was about 3 eV too low, and that of an oxide of Al and Ti 1.5 eV too high. So a change in the barrier for electrons between insulators was no better than predicting none.", "caveats": ["By our own rule, a cell is partly crystallised if its cations' strongest Bragg peak is over half a perfect crystal's. Glassy ones have 0.15 to 0.4 of it, and some lie between.", "The hybrid's gaps of these glasses can miss those of real films by about 2 eV either way. Silica's is 9.9 eV against a measured 8.9 (Afanas'ev and Stesmans, 2000), and MgO's barriers on GaN are 2.3 eV for holes and 0.1 for electrons, against a measured 1.2 and 2.8 (Supardan and colleagues, 2019)."], "quench_ps": 14.7, "partly_crystallised": false, "density_g_cm3": 3.367, "optical_permittivity_zz": 4.133, "gap_ev": {"r2scan": 3.431, "hse06": 4.635, "dielectric_dependent_pbe0": 5.328, "dielectric_dependent_pbe0_with_vibrations": 4.997}, "cations": {"Al": {"anions_around": 4.625, "median_bond_angstrom": 1.82}, "Ti": {"anions_around": 5.333, "median_bond_angstrom": 1.92}}, "largest_force_left_ev_angstrom": 0.047, "structure_from_learned_potential": {"lattice_angstrom": [[11.053, 0.0, 0.0], [0.0, 11.053, 0.0], [0.0, 0.0, 11.053]], "sites_fractional": [["O", 0.4373, 0.8048, 0.3434], ["O", 0.1026, 0.648, 0.8351], ["O", 0.8771, 0.2726, 0.6249], ["O", 0.2948, 0.7226, 0.674], ["Ti", 0.1912, 0.0063, 0.8711], ["Ti", 0.7599, 0.2164, 0.1457], ["Al", 0.8094, 0.4111, 0.6655], ["Ti", 0.5663, 0.3736, 0.9925], ["O", 0.3123, 0.2802, 0.9337], ["O", 0.0399, 0.9357, 0.43], ["O", 0.167, 0.0635, 0.1824], ["Ti", 0.0873, 0.4105, 0.5411], ["O", 0.124, 0.5684, 0.5949], ["O", 0.8185, 0.8032, 0.458], ["O", 0.1652, 0.9085, 0.755], ["Ti", 0.2655, 0.3882, 0.037], ["Al", 0.8489, 0.1188, 0.6382], ["O", 0.5663, 0.6257, 0.3064], ["O", 0.2407, 0.8869, 0.999], ["Al", 0.9468, 0.3477, 0.9299], ["O", 0.2139, 0.1537, 0.7659], ["Al", 0.1761, 0.6541, 0.2824], ["O", 0.5298, 0.1029, 0.7358], ["Ti", 0.393, 0.1919, 0.8031], ["O", 0.3626, 0.0394, 0.893], ["O", 0.6222, 0.7124, 0.5353], ["Ti", 0.0764, 0.5738, 0.9991], ["O", 0.8664, 0.3295, 0.0689], ["O", 0.0878, 0.4047, 0.9877], ["O", 0.4628, 0.9027, 0.116], ["O", 0.6675, 0.3699, 0.1802], ["O", 0.5198, 0.3054, 0.8424], ["O", 0.9995, 0.0613, 0.656], ["Al", 0.7724, 0.8006, 0.8336], ["O", 0.2495, 0.6879, 0.4274], ["O", 0.4818, 0.4148, 0.329], ["O", 0.9012, 0.5624, 0.0103], ["O", 0.4156, 0.7519, 0.8901], ["O", 0.8257, 0.9108, 0.932], ["Ti", 0.5396, 0.0687, 0.0852], ["Ti", 1.0, 0.6434, 0.689], ["Ti", 0.689, 0.8654, 0.5318], ["O", 0.6268, 0.2077, 0.0196], ["Ti", 0.539, 0.7831, 0.2133], ["O", 0.7044, 0.4522, 0.4344], ["O", 0.6897, 0.4872, 0.9959], ["O", 0.5806, 0.188, 0.3982], ["O", 0.6505, 0.4449, 0.676], ["Ti", 0.5862, 0.5695, 0.4624], ["O", 0.7792, 0.2225, 0.3097], ["Ti", 0.2818, 0.6419, 0.8245], ["Al", 0.9031, 0.0582, 0.9177], ["Ti", 0.1245, 0.9269, 0.1182], ["O", 0.0099, 0.7854, 0.6227], ["O", 0.2581, 0.5539, 0.9779], ["O", 0.7922, 0.0976, 0.7916], ["O", 0.8508, 0.4298, 0.823], ["Ti", 0.8993, 0.5475, 0.3948], ["Al", 0.4707, 0.0741, 0.4271], ["O", 0.8992, 0.5271, 0.5879], ["Ti", 0.067, 0.2201, 0.7175], ["Ti", 0.8083, 0.9368, 0.1441], ["O", 0.8334, 0.5434, 0.2513], ["Al", 0.4033, 0.8947, 0.9642], ["O", 0.6586, 0.0606, 0.1978], ["O", 0.2461, 0.3143, 0.1892], ["O", 0.2487, 0.4235, 0.4762], ["Ti", 0.2925, 0.8675, 0.3737], ["O", 0.3276, 0.2369, 0.374], ["O", 0.4426, 0.4238, 0.0868], ["O", 0.8493, 0.0922, 0.0678], ["Ti", 0.9424, 0.8435, 0.3517], ["Al", 0.7139, 0.0809, 0.3762], ["O", 0.9632, 0.8664, 0.1691], ["O", 0.0087, 0.6771, 0.3614], ["Al", 0.7984, 0.4702, 0.1179], ["O", 0.5045, 0.5198, 0.8723], ["O", 0.3801, 0.1014, 0.5554], ["O", 0.7646, 0.0452, 0.5316], ["Ti", 0.6435, 0.0189, 0.8015], ["Al", 0.2913, 0.1522, 0.2361], ["Ti", 0.4917, 0.4407, 0.7234], ["Al", 0.7903, 0.5677, 0.8913], ["Al", 0.4633, 0.5351, 0.212], ["Al", 0.3143, 0.3935, 0.3245], ["O", 0.4548, 0.5326, 0.5609], ["O", 0.6957, 0.8189, 0.1712], ["O", 0.0059, 0.426, 0.3964], ["O", 0.3872, 0.3053, 0.6679], ["Al", 0.5317, 0.6564, 0.9469], ["O", 0.5708, 0.9653, 0.9384], ["O", 0.4967, 0.6575, 0.1032], ["Ti", 0.0982, 0.9255, 0.5962], ["O", 0.9789, 0.2036, 0.8679], ["O", 0.6787, 0.6954, 0.9059], ["O", 0.2437, 0.9133, 0.5271], ["O", 0.353, 0.0209, 0.3278], ["Al", 0.6315, 0.3343, 0.3398], ["O", 0.073, 0.3795, 0.7156], ["O", 0.6929, 0.8787, 0.713], ["O", 0.8285, 0.977, 0.305], ["O", 0.4174, 0.1496, 0.1376], ["Ti", 0.2995, 0.2371, 0.5388], ["O", 0.8606, 0.6754, 0.7859], ["O", 0.1313, 0.2372, 0.5493], ["Ti", 0.2916, 0.6044, 0.5665], ["O", 0.3026, 0.5426, 0.2529], ["O", 0.3179, 0.5126, 0.7377], ["O", 0.5916, 0.9592, 0.4273], ["O", 0.0513, 0.0021, 0.9658], ["O", 0.1944, 0.8171, 0.2413], ["O", 0.0978, 0.6174, 0.147]]}, "structure_after_r2scan": {"lattice_angstrom": [[11.103, 0.131, 0.114], [0.131, 11.169, 0.118], [0.114, 0.118, 10.87]], "sites_fractional": [["O", 0.4587, 0.8067, 0.3421], ["O", 0.1044, 0.6496, 0.8312], ["O", 0.8782, 0.2738, 0.6332], ["O", 0.2971, 0.7148, 0.6686], ["Ti", 0.1969, 0.0181, 0.8607], ["Ti", 0.7702, 0.2072, 0.1592], ["Al", 0.8116, 0.4135, 0.6739], ["Ti", 0.5742, 0.3564, 0.0082], ["O", 0.3044, 0.2784, 0.93], ["O", 0.0261, 0.9462, 0.4393], ["O", 0.1707, 0.0668, 0.1849], ["Ti", 0.0813, 0.4199, 0.5387], ["O", 0.1146, 0.5814, 0.5818], ["O", 0.8376, 0.7629, 0.4602], ["O", 0.1831, 0.916, 0.7487], ["Ti", 0.2587, 0.3863, 0.035], ["Al", 0.8572, 0.1196, 0.6373], ["O", 0.5547, 0.6091, 0.2922], ["O", 0.2493, 0.9068, 0.9977], ["Al", 0.9461, 0.3487, 0.9433], ["O", 0.2169, 0.1672, 0.7534], ["Al", 0.1772, 0.6641, 0.2692], ["O", 0.5454, 0.1247, 0.7324], ["Ti", 0.3978, 0.2017, 0.8008], ["O", 0.3684, 0.0467, 0.8765], ["O", 0.629, 0.7071, 0.531], ["Ti", 0.073, 0.5801, 0.9923], ["O", 0.8667, 0.3296, 0.0861], ["O", 0.0841, 0.4081, 0.9948], ["O", 0.469, 0.9025, 0.109], ["O", 0.6657, 0.354, 0.1962], ["O", 0.513, 0.3235, 0.8539], ["O", 0.0079, 0.0673, 0.6635], ["Al", 0.7758, 0.7972, 0.842], ["O", 0.2639, 0.6869, 0.4132], ["O", 0.4562, 0.4062, 0.3174], ["O", 0.8949, 0.5574, 0.026], ["O", 0.4191, 0.771, 0.881], ["O", 0.8325, 0.9031, 0.9406], ["Ti", 0.5456, 0.0637, 0.0899], ["Ti", 0.0037, 0.6505, 0.6951], ["Ti", 0.7032, 0.846, 0.5325], ["O", 0.6369, 0.2006, 0.0243], ["Ti", 0.5409, 0.773, 0.2018], ["O", 0.6655, 0.4291, 0.4444], ["O", 0.6806, 0.483, 0.0074], ["O", 0.5782, 0.1782, 0.3986], ["O", 0.6527, 0.4482, 0.6881], ["Ti", 0.5828, 0.5677, 0.4537], ["O", 0.8024, 0.1886, 0.3147], ["Ti", 0.3026, 0.6275, 0.8176], ["Al", 0.9056, 0.0552, 0.9188], ["Ti", 0.1289, 0.9366, 0.1147], ["O", 0.0078, 0.7987, 0.6393], ["O", 0.2538, 0.5484, 0.9722], ["O", 0.7989, 0.0901, 0.793], ["O", 0.8489, 0.429, 0.8339], ["Ti", 0.9086, 0.5764, 0.4016], ["Al", 0.4729, 0.0641, 0.4397], ["O", 0.8949, 0.5267, 0.5855], ["Ti", 0.0608, 0.2322, 0.7191], ["Ti", 0.8078, 0.9263, 0.1416], ["O", 0.8178, 0.5474, 0.2742], ["Al", 0.4084, 0.9064, 0.9558], ["O", 0.661, 0.0493, 0.2044], ["O", 0.2415, 0.3086, 0.1884], ["O", 0.2451, 0.4275, 0.4788], ["Ti", 0.3056, 0.8637, 0.3672], ["O", 0.3116, 0.2326, 0.3809], ["O", 0.4385, 0.4216, 0.0769], ["O", 0.8518, 0.0835, 0.072], ["Ti", 0.9477, 0.8469, 0.354], ["Al", 0.7152, 0.0686, 0.3858], ["O", 0.9685, 0.8754, 0.1722], ["O", 0.0265, 0.6847, 0.3472], ["Al", 0.7923, 0.468, 0.1375], ["O", 0.4764, 0.5598, 0.8376], ["O", 0.3743, 0.0964, 0.5646], ["O", 0.7766, 0.04, 0.5373], ["Ti", 0.6487, 0.021, 0.7885], ["Al", 0.2947, 0.1494, 0.2389], ["Ti", 0.4922, 0.4452, 0.7161], ["Al", 0.7877, 0.5644, 0.9043], ["Al", 0.4448, 0.531, 0.2007], ["Al", 0.2953, 0.3891, 0.3228], ["O", 0.4546, 0.5347, 0.5558], ["O", 0.6975, 0.8067, 0.1605], ["O", 0.0105, 0.4463, 0.3911], ["O", 0.3992, 0.3059, 0.6584], ["Al", 0.526, 0.6679, 0.937], ["O", 0.578, 0.9756, 0.9318], ["O", 0.4804, 0.6569, 0.0935], ["Ti", 0.0994, 0.9299, 0.5975], ["O", 0.9767, 0.2078, 0.8754], ["O", 0.6781, 0.6934, 0.9127], ["O", 0.24, 0.9071, 0.5139], ["O", 0.3657, 0.0201, 0.3297], ["Al", 0.5952, 0.3292, 0.3454], ["O", 0.0648, 0.3903, 0.7176], ["O", 0.7019, 0.87, 0.7125], ["O", 0.8121, 0.9453, 0.3165], ["O", 0.4213, 0.1503, 0.1346], ["Ti", 0.2918, 0.2331, 0.549], ["O", 0.8624, 0.6696, 0.7954], ["O", 0.1211, 0.2492, 0.5475], ["Ti", 0.2865, 0.6005, 0.5585], ["O", 0.283, 0.5366, 0.2391], ["O", 0.3016, 0.5003, 0.7238], ["O", 0.5964, 0.9546, 0.4514], ["O", 0.0553, 0.0032, 0.9586], ["O", 0.2043, 0.8268, 0.2383], ["O", 0.103, 0.6566, 0.1225]]}, "run_times": ["r²SCAN and HSE06 on the channel's crystal in our DFT code (4 atoms): 11 s on 16 vCPUs (Intel Xeon).", "melt, quench and vibrations of the glass with PET-MAD, 6 runs (112 atoms): 2,667 to 2,996 s each on 4 vCPUs (AMD EPYC).", "r²SCAN relaxation of the glass in our DFT code, 6 runs (112 atoms): 187 to 575 s each on 16 vCPUs (AMD EPYC, Intel Xeon).", "levels of the glass in our DFT code, once with HSE06 and twice with dielectric-dependent PBE0, 6 runs (112 atoms): 313 to 1,207 s each on 16 vCPUs (AMD EPYC, Intel Xeon).", "melt and quench of the insulator on the channel with PET-MAD, 10 runs (289 atoms): 1,029 to 2,101 s each on 16 vCPUs (AMD EPYC, Intel Xeon).", "r²SCAN relaxation of the stack in our DFT code, 10 runs (379 atoms): 300 to 1,077 s each on 16 vCPUs (AMD EPYC, Intel Xeon)."]}